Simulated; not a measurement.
{"formula": "YGaF6", "space_group": "C2/m", "property": "effective masses", "method": {"name": "r²SCAN+rVV10 without spin–orbit coupling or phonons, as the bare bands' conductivity masses, averaged over each edge's carriers at 300 K", "program": "The DFT code and BoltzTraP2 26.3.1", "known_error": "In our tests against HSE06 with spin–orbit coupling, r²SCAN's mean masses were 8% off for the electrons of 12 semiconductors and 13% off for the holes of nine, which were mostly too light."}, "notes": ["By the lengths of its bonds it only just counts as layered, so the mass within its layers needn't be that of separate sheets.", "A carrier's mass is the harmonic mean over directions.", "The distance to the next band is the least at one k-point, among the states within 0.1 eV of the edge.", "Coordinates of k are in the reciprocal axes of the conventional cell.", "The remaining notes are on the crystal's structure and ground state.", "The gap of a halide in r²SCAN+rVV10 is typically 25 to 35% too narrow, by our tests."], "caution": "The crystal's structure or ground state is in some doubt; see the notes after the results.", "structure": {"cell": {"a": 5.285, "b": 7.758, "c": 4.99, "beta": 101.28}, "sites": [["Y", "2a", 0, 0, 0], ["Ga", "2d", 0, 0.5, 0.5], ["F", "4i", 0.2274, 0, 0.6871], ["F", "8j", 0.1848, 0.3395, 0.7541]], "relaxed_in": "r²SCAN+rVV10", "starting_structure": "a calculated one from the Alexandria database"}, "values": {"electron_mass_mₑ": 0.62, "electron_masses_by_direction_mₑ": {"at 18° from [101]": 0.58, "along b": 0.63, "at 14° from [10−1]": 0.64}, "electron_mass_within_layers_mₑ": 0.61, "electron_density_of_states_mass_mₑ": 0.61, "effective_density_of_conduction_states_at_300_K_per_cm3": 1.2e+19, "conduction_bottom_at": "Γ", "distance_to_the_next_conduction_band_eV": 1.73, "hole_mass_mₑ": 2.8, "hole_masses_by_direction_mₑ": {"along b": 1.1, "at 10° from [101]": 7.8, "at 13° from [10−1]": 30}, "hole_mass_within_layers_mₑ": 12, "hole_density_of_states_mass_mₑ": 6.2, "effective_density_of_valence_states_at_300_K_per_cm3": 3.9e+20, "valence_top_at": "zone-boundary point k = (0, 0, 0.5)", "distance_to_the_next_valence_band_eV": 0.03}, "ground_state": {"method": "r²SCAN+rVV10", "program": "dft", "energy_above_hull_meV_per_atom": 119, "magnetic_order": "none"}, "notes_on_the_results": {"notes": ["The remaining notes are on the crystal's structure and ground state.", "Another structure of this formula, one from Alexandria in space group Fm-3m, lies 41 meV per atom below the crystal."]}, "run_times": {"this_property": ["r²SCAN+rVV10 single point with band energies, 2 runs (8 atoms, 96 k-points): 9 s (bands at 149 k-points) and 15 s (bands at 161 k-points) on 4 vCPUs (Intel Xeon).", "r²SCAN+rVV10 single point with band energies, 3 runs (8 atoms, 96 k-points): from 6 s (bands at 293 k-points) to 8 s (bands at 320 k-points) on 16 vCPUs (AMD EPYC), summing to 20 s.", "BoltzTraP2, band interpolation and Boltzmann transport (8 atoms, 4 bands, 563 irreducible k-points): 11 s on 4 vCPUs (Intel Xeon).", "Together these used 7.7 vCPU-minutes."]}}